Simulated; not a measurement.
{"series": "The resistivity of foreign atoms on the Al site 8d of Al3Ni", "what_changes": "the foreign element", "about": "These values are gathered from the members' own records, and the series may have further members that aren't given here. A pair of members is compared in the methods that have both. The methods disagree on it if two put it in opposite orders, each by more than any stated margin, and it's otherwise too close to tell if one is within that margin. Signs are counted likewise. A percentage is null where the mean size is within the margin. Agreement between methods doesn't show that they're right.", "quantities": [{"quantity": "the added resistivity in the dilute limit, in µΩ·cm per at.%, as a mean over directions", "methods_and_checks": ["The cold residual resistivity of a lone relaxed defect, by plane-wave PAW DFT, with no spin–orbit coupling. This method passed its lab check on elemental metals. The main method differed from the measured residual resistivities of 67 solutes and vacancies, in 12 elemental metals, by 30% on average, where our limit for passing is 35%. The 6 vacancies were off by a factor of 1.6 on average (5 too high), and the 12 solutes in cobalt by a factor of 1.6 on average (11 too low). The worst was a magnetic solute, too low by a factor of 4.9 in r²SCAN, but within a quarter in three other functionals. The main method differed from 6 less certain values, among them Ru's only two, by a factor of 2.3 on average. We found no measurement for Rh, Ir or a compound."], "members": [{"member": "C bound to a vacancy on the Al site 8d", "note": "Another form lies within 0.04 eV, and may be the real one.", "r²SCAN": 33.7, "PBEsol": 31.9, "RPBE": 32.1, "LAK": 34.6}, {"member": "N beside a vacancy on the Al site 8d", "note": "In r²SCAN it's only metastable, since the same atoms are 0.67 eV lower as a pair: N near the Al site 8d, with its atom gone and one or more others displaced.", "r²SCAN": 46.1, "PBEsol": 44.0, "RPBE": 44.0, "LAK": 47.3}, {"member": "O bound to a vacancy on the Al site 8d", "note": "In r²SCAN it's only metastable, since the same atoms are 0.54 eV lower as a pair: O near the Al site 8d, with its atom gone and one or more others displaced. Another form lies within 0.04 eV, and may be the real one.", "r²SCAN": 37.6, "PBEsol": 36.4, "RPBE": 36.5, "LAK": 38.6}, {"member": "Cl bound to a vacancy on the Al site 8d", "r²SCAN": 37.6, "PBEsol": 36.1, "RPBE": 36.2, "LAK": 38.5}], "agreement": {"margin": 0.1, "all methods": {"on_each_member's_sign": {"agree": 4, "disagree": 0}, "on_each_pair's_order": {"agree": 5, "disagree": 0, "too_close_to_tell": 1}}, "PBEsol against r²SCAN": {"on_each_member's_sign": {"agree": 4, "disagree": 0}, "on_each_pair's_order": {"agree": 5, "disagree": 0, "too_close_to_tell": 1}, "mean_difference": -1.65, "mean_absolute_difference_as_percent_of_the_mean_size": 4.3, "mean_absolute_difference_in_changes_between_members_as_percent_of_their_mean_size": 8.1}, "RPBE against r²SCAN": {"on_each_member's_sign": {"agree": 4, "disagree": 0}, "on_each_pair's_order": {"agree": 5, "disagree": 0, "too_close_to_tell": 1}, "mean_difference": -1.55, "mean_absolute_difference_as_percent_of_the_mean_size": 4.0, "mean_absolute_difference_in_changes_between_members_as_percent_of_their_mean_size": 8.6}, "LAK against r²SCAN": {"on_each_member's_sign": {"agree": 4, "disagree": 0}, "on_each_pair's_order": {"agree": 5, "disagree": 0, "too_close_to_tell": 1}, "mean_difference": 1.0, "mean_absolute_difference_as_percent_of_the_mean_size": 2.6, "mean_absolute_difference_in_changes_between_members_as_percent_of_their_mean_size": 2.7}}}]}